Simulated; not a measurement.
{"fragment": "CH2NH", "formula": "CH3N", "face": "Mo(111)", "about": "Part of a network of reactions for the thermal atomic layer deposition of Mo on itself. The slab was cut from the crystal at rev-vdW-DF2's lattice (a = 3.149 Å), and is 9.7 Å thick, with its lowest 50% of atoms held. In rev-vdW-DF2 its surface energy is 8% above that of the lowest face that was tried, (110). In rev-vdW-DF2's tests of this slab with Cl, CO and an adatom, a finer k-mesh than the energies' moved an energy of adsorption by up to 0.03 eV (1.5%), a wider cell (where the site was the same) by 0.010 eV (0.6%), and more held layers by 0.06 eV (3.7%), where the percentages are of those energies' mean size.", "method": "Plane-wave PAW DFT. rev-vdW-DF2 made the structures and vibrations, from starts that learned potentials proposed, and r²SCAN+rVV10, optB88-vdW and RPBE are single points on those structures. optB88-vdW is close kin to rev-vdW-DF2, so their agreement shows little, and RPBE has no dispersion, so it binds large fragments too weakly. A star marks what is adsorbed. Each fragment is alone in its cell on a clean face, where a film that grows is crowded and rough. Energies are electronic, with no zero-point energy unless they say so. The slab is Mo84, with its lowest 42 atoms held, in a cell of 1.20 nm² by 25 Å, with a dipole correction. Its k-mesh is 2×2 shifted for structures and 3×3 shifted for energies, which are extrapolated from a Gaussian smearing of 0.2 eV. Each energy had a search for lower electronic states. rev-vdW-DF2's also tested for a magnet, and the other methods have spin only where it found one. Free molecules and solids were relaxed in rev-vdW-DF2 too, in cells and meshes of their own, and each method has one cutoff for them and the slab. Atoms count as bonded within 1.22 times the sum of their covalent radii plus 0.1 Å, and hollows of different stacking aren't told apart. Wavenumbers are with the slab held still, so by the reduced mass the stretch of a bond to one of its atoms is too low, by up to about half where that atom is much the lighter.", "search": "The learned potential PET-MAD relaxed 40 starts, which were made by docking it at random sites. It then tried 16 changes to the lowest. Another learned potential relaxed 96 more starts. DFT relaxed 2 of the proposed structures.", "known_errors": ["Against 9 binding energies of H, O and small molecules on Ru, Rh and Ir, derived from measurements, the mean absolute error was 0.33 eV (29% of the mean size) in rev-vdW-DF2, 0.49 (43%) in r²SCAN+rVV10, 0.33 (29%) in optB88-vdW and 0.29 (25%) in RPBE. In rev-vdW-DF2, all of them were too strong. RPBE's error is mostly that of NH₃ and two alkanes, which it binds too weakly or not at all. In rev-vdW-DF2, 7 differences between them of over 0.2 eV (0.61 on average) were 25% off, and 100% had the right sign. So rev-vdW-DF2 missed our pass mark (0.2 eV and 25%, with differences under 50% off and 85% right in sign). Trends between faces are barely tested. No measured case had a halogen, a precursor or a large ligand, or was on Mo or a compound.", "A random 75 early fragments were searched again, about three times as hard and from another seed. In rev-vdW-DF2 that found a state over 0.1 eV lower (3% of a mean formation energy) in 6 of them, by at most 0.8 eV. The larger ones among them had had about 50 to 65 starts on PET-MAD, where later ones have 112."], "adsorption_energy_eV": {"reaction": "CH2NH(g) → CH2NH*", "rev-vdW-DF2": -2.38, "r²SCAN+rVV10": -2.62, "optB88-vdW": -2.33, "RPBE": -1.61, "range": "1.01 eV, 45% of their mean size (0.29 eV without RPBE)", "signs": "agree"}, "formation_energy_eV": {"reaction": "CH4(g) + NH3(g) → CH2NH* + 2 H2(g)", "rev-vdW-DF2": 0.02, "r²SCAN+rVV10": 0.06, "optB88-vdW": 0.01, "RPBE": 0.85, "range": "0.84 eV, 357% of their mean size (0.05 eV without RPBE)", "signs": "too near zero to tell"}, "desorption": {"about": "Whole, by detailed balance with an ideal gas, assuming that every collision sticks with no barrier, on 15 sites a nm². It may react sooner. The adsorbate's atoms vibrate harmonically on a rigid slab, with imaginary modes and those under 50 cm⁻¹ raised to that, which understates the entropy of what is loosely bound.", "°C": [200, 300, 400], "rev-vdW-DF2_zero_point_change_on_adsorbing_eV": 0.03, "free_energy_of_adsorption_at_10_Pa_eV": {"rev-vdW-DF2": [-1.09, -0.83, -0.57], "r²SCAN+rVV10": [-1.33, -1.06, -0.8], "optB88-vdW": [-1.04, -0.78, -0.52], "RPBE": [-0.31, -0.05, 0.21]}, "log10_rate_constant_per_s": {"rev-vdW-DF2": [-7.5, -3.2, -0.2], "r²SCAN+rVV10": [-10.0, -5.2, -1.9], "optB88-vdW": [-6.9, -2.7, 0.2], "RPBE": [0.8, 3.7, 5.7], "range": [10.8, 8.9, 7.6], "range_without_RPBE": [3.1, 2.5, 2.1]}}, "in_rev-vdW-DF2": {"bonded": "C to 2 Mo; N to 2 Mo", "bonds_to_the_slab_Å": {"C1–Mo(s)": [2.34, 2.38], "N4–Mo(s)": [2.14, 2.17]}, "own_bonds_Å": {"C1–H2": 1.1, "C1–H3": 1.11, "C1–N4": 1.45, "N4–H5": 1.02}, "bader_charge_e": -0.81, "bader_charges_e": {"C1": -0.03, "H2": 0.01, "H3": 0.01, "N4": -1.15, "H5": 0.35}, "work_function_eV": {"clean": 4.27, "with_it": 4.02}, "d_band_centre_of_the_bonded_atoms_when_clean_eV": -0.13, "largest_move_of_a_slab_atom_Å": 0.13, "wavenumbers_cm-1": "144 210 270 363 455 578 638 899 1046 1084 1239 1383 2807 2963 3354", "poses_and_their_eV_above_it_on_the_structures_mesh": [["C to 2 Mo; N to 2 Mo", 0.0], ["C to 1 Mo; N to 3 Mo", 0.42]], "structure_Å": "C1 0.00 0.00 1.61; H2 0.70 -0.46 2.33; H3 -0.26 1.04 1.91; N4 -1.18 -0.81 1.37; H5 -1.21 -1.66 1.94; Mo(s) -0.26 -0.85 -0.59; Mo(s) 1.38 1.07 0.05; Mo(s) -2.84 -0.37 0.09"}, "run_times": ["a search for a fragment's poses with the learned potential PET-MAD (89 atoms): 118 s on 16 vCPUs (Intel Xeon).", "relaxations with a learned potential, and not DFT (89 atoms): 21 s on one shared H100.", "rev-vdW-DF2 relaxation of a slab, 3 runs (84 to 89 atoms): 71 to 124 s each on 16 vCPUs (AMD EPYC, Intel Xeon).", "rev-vdW-DF2 single point on a slab, with a search for lower electronic states, 3 runs (84 to 89 atoms): 55 to 929 s each on 16 vCPUs (AMD EPYC, Intel Xeon).", "r²SCAN+rVV10 single point on a slab, with a search for lower electronic states, 2 runs (84 to 89 atoms): 183 to 222 s each on 16 vCPUs (AMD EPYC).", "optB88-vdW single point on a slab, with a search for lower electronic states, 2 runs (84 to 89 atoms): 79 to 81 s each on 16 vCPUs (AMD EPYC, Intel Xeon).", "RPBE single point on a slab, with a search for lower electronic states, 2 runs (84 to 89 atoms): 101 to 168 s each on 16 vCPUs (Intel Xeon).", "rev-vdW-DF2 force constants of an adsorbate by finite differences in the DFT code (89 atoms): 1,991 s on 16 vCPUs (Intel Xeon)."]}